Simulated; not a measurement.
{"formula": "Ni5Pt6Ga", "space_group": "Immm", "property": "magnetic ground state among collinear orders", "method": {"name": "r²SCAN", "program": "our DFT code", "known_error": "On metals of V to Ni other than oxides and halides in our tests, it told rightly whether a magnet has a net moment or is an antiferromagnet in 82 of 96, made strong magnets' net moments 14% too large on average, and gave moments to 13 of 22 that have no magnetic order. Its competing phases and elements may have used any of our builds. Put on one zero, their energies agreed within 0.13 meV per atom in nine of ten, but about one magnetic run in fifty ended in another state."}, "notes": ["The moments are spins alone, and a site's is that within a sphere whose radius is about 0.4 of its atom's shortest bond.", "A label such as Ni1 counts that element's sites, in the structure's order.", "The values with spin–orbit coupling rest on a further run, with no atom moved and the spins started along c. All the others leave it out.", "Moments that are too large can reverse the polarisation's sign, as they do in iron.", "In our tests r²SCAN made most magnetic metals' net moments too large, a few by over half. A weak moment can be several times too large, and even a large one may not be real."], "caution": "Some of these results are doubtful; see the notes after them.", "structure": {"cell": {"a": 3.879, "b": 7.114, "c": 11.605}, "sites": [["Ni", "2a", 0, 0, 0], ["Ni", "4i", 0, 0, 0.3307], ["Ni", "4j", 0.5, 0, 0.1666], ["Pt", "4h", 0, 0.2529, 0.5], ["Pt", "8l", 0, 0.2494, 0.1675], ["Ga", "2d", 0.5, 0, 0.5]], "relaxed_in": "r²SCAN", "starting_structure": "a calculated one from the Alexandria database"}, "values": {"magnetic_order": "ferromagnetic", "kind_of_order_is_decided_in_this_method": true, "net_moment_μB_per_formula_unit": 6.19, "magnetisation_T": 0.45, "site_moments_μB": {"Ni1": 1.05, "Ni2": 0.95, "Ni3": 0.93, "Pt1": 0.28, "Pt2": 0.3}, "spin_polarisation_at_fermi_level_percent": -64, "with_spin_orbit": {"sizes_of_spin_moments_μB": {"Ni": {"from": 0.92, "to": 1.03}, "Pt": 0.29}, "net_spin_moment_μB_per_formula_unit": 6.13}, "without_it_on_the_same_k_points": {"sizes_of_spin_moments_μB": {"Ni": {"from": 0.94, "to": 1.06}, "Pt": 0.3}, "net_spin_moment_μB_per_formula_unit": 6.32}, "list_of_orders": [{"order": "parallel spins", "energy_meV_per_magnetic_atom": 0}, {"order": "spins opposed in none of the Ni2–Ni3 pairs at 2.72 Å, none of the Ni1–Ni3 pairs at 2.74 Å and half of the Ni2–Ni3 pairs at 3.56 Å", "energy_meV_per_magnetic_atom": 27}, {"order": "spins opposed in all of the Ni2–Ni3 pairs at 2.72 Å, all of the Ni1–Ni3 pairs at 2.74 Å and all of the Ni2–Ni3 pairs at 3.56 Å", "energy_meV_per_magnetic_atom": 38}]}, "ground_state": {"method": "r²SCAN", "program": "our DFT code", "energy_above_hull_meV_per_atom": 7}, "repeats": [{"of": "relaxation and ground state", "report": ["It gave no result. It was stopped before it finished."], "run_times": {"this_calculation": ["VASP, r²SCAN single point, 2 runs (12 atoms, light settings): 8.2 min (45 k-points, spin-polarised) and 23 min (189 k-points) on 4 vCPUs.", "VASP, r²SCAN single point, 20 runs (spin-polarised): from 8.5 min (12 atoms, 189 k-points, light settings) to 5.9 h (24 atoms, 144 k-points, light settings) on 16 vCPUs, summing to 25 h.", "VASP, r²SCAN single point (24 atoms, 144 k-points, spin-polarised, light settings): 4.7 h on 32 vCPUs (AMD EPYC).", "The learned potential PET-OMat, finite-difference Hessian to precondition DFT's relaxation, 2 runs (12 atoms): 9 to 13 s each on 4 vCPUs.", "VASP, r²SCAN relaxation (12 atoms, 135 k-points, spin-polarised, 2 steps): 17 min on 16 vCPUs (AMD EPYC).", "VASP, r²SCAN relaxation (12 atoms, 300 k-points, spin-polarised, 2 steps): 19 min on 32 vCPUs (AMD EPYC).", "VASP, r²SCAN single point, unfinished, 3 runs (24 atoms, 150 k-points, spin-polarised, light settings): 6.0 h each on 16 vCPUs (AMD EPYC), summing to 18 h.", "VASP, r²SCAN single point, unfinished (24 atoms, 144 k-points, spin-polarised, light settings): 10 h on 32 vCPUs (AMD EPYC).", "Together these used 1183 vCPU-hours."]}}], "notes_on_the_results": {"notes": ["By their coarse meshes of k-points, the list's energies can be several meV off.", "The polarisation is averaged over about 0.1 eV, and is negative since it favours the minority spin.", "This is the lowest state found from 23 collinear starts. The list's distances and energies, per Ni, are from rougher runs with fewer k-points, on the structure relaxed from parallel spins. With the two compared states relaxed and with the full k-points, the best other state lies 28 meV per Ni higher. The list leaves out further states, from +48 up."]}}